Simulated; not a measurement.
{"formula": "Ge8Se7S", "space_group": "P-1", "property": "point defect", "of": {"defect": "S on Ge's site", "site": ["Ge", "2i", 0.3495, 0.4641, 0.1214]}, "method": {"name": "HSE06 supercell at one k-point, with the atoms relaxed from where r²SCAN+rVV10 left them after a search in PBEsol, and corrected for its size, with r²SCAN+rVV10's changes of energy in a larger supercell of 192 atoms", "program": "VASP 6.6.1, with our DFT code for the band gap and the permittivities, and pydefect 0.10.1 for the correction", "known_error": "This sort of defect wasn't checked systematically, but donors' levels deeper than 0.1 eV were 0.3 eV from measured ones on average, and anion vacancies' 0.5 eV; those tests had no larger supercell and no relaxation in the hybrid."}, "notes": ["Only the nearest neighbours are listed, so longer bonds may be left out. An element's sites are numbered in the order in which the structure lists them."], "caution": "The crystal's structure or ground state is in some doubt; see the notes after the results.", "structure": {"cell": {"a": 8.805, "b": 8.805, "c": 11.539, "alpha": 73.81, "beta": 73.65, "gamma": 62.17}, "sites": [["Ge", "2i", 0.088, 0.2162, 0.1227], ["Ge", "2i", 0.0898, 0.4721, 0.6256], ["Ge", "2i", 0.1533, 0.0244, 0.8768], ["Ge", "2i", 0.1587, 0.7781, 0.3762], ["Ge", "2i", 0.3332, 0.7267, 0.6297], ["Ge", "2i", 0.3495, 0.4641, 0.1214], ["Ge", "2i", 0.4004, 0.2845, 0.8785], ["Ge", "2i", 0.409, 0.0274, 0.3754], ["Se", "2i", 0.0305, 0.5211, 0.1459], ["Se", "2i", 0.1023, 0.0964, 0.3512], ["Se", "2i", 0.1471, 0.1537, 0.6481], ["Se", "2i", 0.2808, 0.7701, 0.1469], ["Se", "2i", 0.358, 0.3437, 0.3496], ["Se", "2i", 0.3936, 0.4076, 0.6505], ["Se", "2i", 0.4698, 0.9778, 0.8529], ["S", "2i", 0.2156, 0.7361, 0.8467]], "relaxed_in": "r²SCAN+rVV10", "starting_structure": "an ordered model of a disordered alloy, made by putting other elements into a structure from the Materials Project or the Crystallography Open Database and relaxing it with the learned potential PET-OMat"}, "values": {"host_band_gap_eV": 1.43, "stable_charges": null, "transition_levels": [{"charges": "0/-2", "above_valence_band_eV": null, "below_conduction_band_eV": null}]}, "ground_state": {"method": "r²SCAN+rVV10", "program": "our DFT code", "energy_above_hull_meV_per_atom": 30, "magnetic_order": "none"}, "notes_on_the_results": {"notes": ["Charges from +2 to −2 were calculated, in a supercell of 96 atoms whose images lie 12.4 Å apart. There, at one mean-value k-point, away from Γ, VASP relaxed 47 defect structures with PBEsol, and then, with r²SCAN+rVV10, the best at each charge that the defect held. A relaxation stops, often at its first step in the second functional, once it is predicted to gain under 4 meV more in the first or 8 meV in the second, and that gain is counted. One that runs out of steps may have up to 50 meV left. The size correction (after Kumagai and Oba) uses a static permittivity of 17 to 22 by axis. Each of three sites of Ge had its own search through the charges. The numbers here are for the site Ge6, on which the defect costs least in r²SCAN+rVV10, to within 0.05 eV, at a charge of 0. Of the eight sites that Ge has, only three were calculated.", "VASP then relaxed the perfect cell and five of the defect's structures in HSE06, on the same lattice but without dispersion forces. The perfect cell's atoms moved by up to 0.02 Å, which gained 0.04 eV, and the defect's structures were given the same moves beforehand. The valence-band top is the perfect cell's highest level, moved by r²SCAN's step from its k-point to the true top. The gap of 1.43 eV is HSE06's by our DFT code on r²SCAN's structure, plus the 0.02 eV by which relaxing widened it at the cell's k-point.", "With r²SCAN+rVV10, VASP also relaxed the states that are stable or nearly so in a larger supercell, of 192 atoms whose images lie 16.4 Å apart, and corrected them likewise. That changed their energies by +0.04 eV at +2, +0.02 eV at +1, +0.02 eV at 0 and −0.06 eV at −2. HSE06 wasn't run in that cell, and its energies at those charges are given the same changes.", "As the Fermi level rises through the gap, the defect's charge seems to go from 0 to −2. (0/−2) isn't settled: at a charge of −1, the search for a trapped hole found only one that has at most a quarter of its orbital on any one atom, and whose depth this method can't give. Such a carrier can still be a small polaron that one atom shares with its neighbours. By r²SCAN or r²SCAN+rVV10, with the self-interaction taken out, most that we examined had over two thirds of their orbital on seven atoms. Whatever that state's energy, the charges 0 and −2 cross 0.75 eV above the valence-band top and 0.68 eV below the conduction-band bottom. The charge of 0 may not be stable at all, since the state at a charge of −1 may lie lower. No positive state was found to be stable in the gap (though the crossing (+1/0) lies only 0.03 eV inside the valence band).", "Counting from the valence-band top, the study from r²SCAN+rVV10's energies, in HSE06's gap of 1.41 eV on r²SCAN's structure, has (0/−2) unsettled at 0.66 eV.", "At a charge of 0, it has 2 Se at 2.21 Å, where Ge had 3 Se at 2.55 Å (of which 1 Se is now 3.37 Å away), and lies 0.6 Å off the site. At a charge of −2, it has 1 Se at 2.20 Å and 1 Ge at 2.41 Å, where Ge had 3 Se at 2.55 Å (of which 2 Se are now 3.19 to 3.73 Å away), and lies 1.2 Å off the site.", "At a charge of +2 it can rearrange, but the best such structure that was found misses being stable by 0.31 eV where it comes nearest: it has 3 Se at 2.24 to 2.29 Å, where Ge had 3 Se at 2.55 Å, and lies 0.6 Å off the site.", "The defect's own relaxation in HSE06 gained 0.04 eV at +2, 0.05 eV at +1, 0.02 eV at 0 and 0.04 eV at −2.", "The levels on the other sites are only for information, and are from r²SCAN+rVV10's energies in the first supercell, counted from HSE06's valence-band top. On Ge2 it costs 0.08 eV more in mid-gap, and has no level in the gap. On Ge5 it costs 0.13 eV more in mid-gap, and has no level in the gap.", "These further numbers aren't settled. A state at a charge of −1 isn't counted, since a carrier is held only weakly or loosely, and a distortion that wasn't calculated might trap it. If it is counted, then by HSE06's own states, at +2, +1, 0, −1 and −2, the metastable (−1/−2) lies 0.48 eV above the valence-band top, and the uncounted state at a charge of −1 misses being stable by 0.27 eV.", "The remaining notes are on the crystal's structure and ground state.", "At its size, the gap in r²SCAN+rVV10 is typically 20 to 40% too narrow, by our tests, and can be under half the real one."]}, "run_times": {"this_property": ["Our DFT code, r²SCAN single point, 2 runs (32 atoms): 56 s (18 k-points) and 95 s (60 k-points) on 4 vCPUs (Intel Xeon).", "Our DFT code, r²SCAN single point with band energies (32 atoms, 18 k-points, bands at 68 k-points): 4 s on one H100 GPU.", "Our DFT code, r²SCAN single point with band energies, 2 runs (32 atoms): 54 s (32 k-points, bands at 4 k-points) and 77 s (18 k-points, bands at 52 k-points) on 4 vCPUs (Intel Xeon 6975P-C).", "Our DFT code, HSE06 single point with band energies (32 atoms, 12 k-points, bands at 9 k-points): 14 min on 32 vCPUs (Intel Xeon).", "Our DFT code, r²SCAN DFPT Γ-point phonons, permittivity and Born charges with their ground state (32 atoms, 48 k-points, 100-point k-mesh for the density and further k-points of its own for the field's response): 9.6 min on 32 vCPUs (AMD EPYC).", "pydefect, finite-size charge corrections, 54 runs: 2 to 4 s each on 4 vCPUs, summing to 2.1 min.", "Its runs, timed or not, include those on the perfect crystal, and the semilocal search for the defect's structures."]}}